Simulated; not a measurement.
{"formula": "Ba3Pt4In7", "space_group": "C2/m", "property": "electric field gradients and quadrupole couplings", "method": {"name": "r²SCAN", "program": "dft", "known_error": "These runs use's own PAW data, which differ from the ground state's."}, "notes": ["The gradients are for atoms at rest. Vzz is the tensor's principal value of largest size. A coupling is the size of eQVzz/h, for the isotope's tabulated quadrupole moment Q (Stone, IAEA, INDC(NDS)-0833, 2021). A site's number counts its element's sites in the structure's order.", "Spin–orbit coupling is left out, which can move the gradients at and beside Pt and In. In our tests it moved some heavy elements' by next to nothing, and Bi's in Bi₂Se₃ by over half."], "structure": {"cell": {"a": 17.424, "b": 4.655, "c": 10.326, "beta": 122.96}, "sites": [["Ba", "2a", 0, 0, 0], ["Ba", "4i", 0.3082, 0, 0.2968], ["Pt", "4i", 0.1201, 0, 0.8475], ["Pt", "4i", 0.3396, 0, 0.7153], ["In", "2c", 0, 0, 0.5], ["In", "4i", 0.1627, 0, 0.4306], ["In", "4i", 0.3213, 0, 0.9715], ["In", "4i", 0.4955, 0, 0.7095]], "relaxed_in": "r²SCAN", "starting_structure": "a calculated one from the Alexandria database"}, "values": {"sites": {"Ba1": {"Vzz_1e21_V_per_m2": -4.79, "asymmetry": 0.76, "isotope": "137Ba", "quadrupole_coupling_size_MHz": 27.4, "highest_NQR_line_MHz": 14.9}, "Ba2": {"Vzz_1e21_V_per_m2": 7.27, "asymmetry": 0.51, "isotope": "137Ba", "quadrupole_coupling_size_MHz": 41.5, "highest_NQR_line_MHz": 21.6}, "Pt1": {"Vzz_1e21_V_per_m2": 25.2, "asymmetry": 0.24, "Vzz_axis": "at 77° to its shortest bond (to In)"}, "Pt2": {"Vzz_1e21_V_per_m2": -14.2, "asymmetry": 0.02, "Vzz_axis": "at 35° to its shortest bond (to In)"}, "In1": {"Vzz_1e21_V_per_m2": -5.96, "asymmetry": 0.34, "isotope": "115In", "quadrupole_coupling_size_MHz": 111, "highest_NQR_line_MHz": 18.4}, "In2": {"Vzz_1e21_V_per_m2": 9.93, "asymmetry": 0.06, "isotope": "115In", "quadrupole_coupling_size_MHz": 185, "highest_NQR_line_MHz": 30.9}, "In3": {"Vzz_1e21_V_per_m2": 11.0, "asymmetry": 0.48, "isotope": "115In", "quadrupole_coupling_size_MHz": 205, "highest_NQR_line_MHz": 33.5}, "In4": {"Vzz_1e21_V_per_m2": -10.4, "asymmetry": 0.67, "isotope": "115In", "quadrupole_coupling_size_MHz": 194, "highest_NQR_line_MHz": 31.2}}}, "ground_state": {"method": "r²SCAN", "program": "dft", "energy_above_hull_meV_per_atom": 60, "magnetic_order": "none"}, "notes_on_the_results": {"notes": ["By Löwdin's projections in the DFT code, Pt1's d orbitals hold 9.14 electrons, and dxy + dx²−y² − (dxz + dyz)/2 − dz² is −0.07, with z along the axis of Vzz; Pt2's d orbitals hold 9.12 electrons, and dxy + dx²−y² − (dxz + dyz)/2 − dz² is +0.03, with z along the axis of Vzz. These counts move charge from anions to cations, so they compare only between sites with like neighbours, and to about 0.03 electron. A positive imbalance makes Vzz more positive, but uneven p orbitals, which aren't counted, often outweigh it.", "The gradient at Pt1 and Pt2 is what is left of large parts that cancel.", "At Ba1, Ba2, In1, In2, In3 and In4, a coarser mesh of k-points may change the gradient by up to a quarter, or by 0.04 × 10²¹ V/m² where it is small.", "We haven't compared a gradient at Pt1 and Pt2 with measurement, so the known error doesn't cover it."]}, "run_times": {"this_property": ["r²SCAN single point with electric field gradients (14 atoms, 640 k-points): 63 s on 16 vCPUs (Intel Xeon).", "r²SCAN single point with electric field gradients on a coarser k-mesh as a check (14 atoms, 288 k-points): 58 s on 4 vCPUs (Intel Xeon).", "r²SCAN single point (14 atoms, 288 k-points): 31 s on 16 vCPUs (AMD EPYC).", "Together these used 29 vCPU-minutes."]}}